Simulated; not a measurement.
{"formula": "V7Al45", "space_group": "C2/m", "property": "surface energy and work function", "of": {"face": "(2 0 -1)", "terminations": ["Al, with Al at 0.48 Å and Al at 1.07 Å beneath it as cut", "4 Al, with V at 0.16 Å beneath it as cut"]}, "method": {"name": "r²SCAN on a slab", "program": "dft", "known_error": "In our r²SCAN tests, work functions were 0.2 eV too low on average and up to 0.7 (37 faces of 16 crystals), and five elements' mean surface energies within 21% of measurement; compounds' are untested."}, "notes": ["The surface stress is rough: in our test on one face of a metal, it went from 0.8 to 1.9 N/m with the mesh and the thickness.", "The cut breaks 36.4 Al–Al (2.67 to 3.20 Å) and 13.5 V–Al (2.53 to 2.84 Å) bonds per nm², for the two new faces together.", "The slab's two sides differ, so its energy and stress are their means, and any pair of numbers is in the order of the terminations.", "The slab is bare and stoichiometric. A learned potential (PET-OMat) chose its cut and starting positions, from which r²SCAN relaxed it, with its middle held. A reconstruction may have been missed, and no other thickness was tried."], "caution": "Some of these results are doubtful; see the notes after them.", "structure": {"cell": {"a": 20.714, "b": 7.551, "c": 11.014, "beta": 107.03}, "sites": [["V", "2a", 0, 0, 0], ["V", "4i", 0.2511, 0, 0.2402], ["V", "8j", 0.0856, 0.3307, 0.4185], ["Al", "2d", 0, 0.5, 0.5], ["Al", "4i", 0.0823, 0, 0.4417], ["Al", "4i", 0.0894, 0, 0.8474], ["Al", "4i", 0.1288, 0, 0.1135], ["Al", "4i", 0.2246, 0, 0.9934], ["Al", "4i", 0.2926, 0, 0.5099], ["Al", "4i", 0.375, 0, 0.3628], ["Al", "4i", 0.385, 0, 0.7731], ["Al", "4i", 0.4787, 0, 0.2434], ["Al", "8j", 0.0361, 0.1864, 0.2054], ["Al", "8j", 0.0452, 0.1944, 0.6229], ["Al", "8j", 0.0686, 0.3162, 0.9896], ["Al", "8j", 0.1645, 0.3064, 0.8548], ["Al", "8j", 0.1801, 0.1853, 0.3507], ["Al", "8j", 0.1899, 0.1867, 0.6195], ["Al", "8j", 0.2056, 0.3135, 0.1321]], "relaxed_in": "r²SCAN", "starting_structure": "a calculated one from the Materials Project", "slab": {"atoms": 104, "thickness_A": 17.2, "surface_cell": {"a": 7.55, "b": 13.27, "gamma": 73.5}}}, "values": {"mean_surface_energy_J_per_m2": 1.4, "work_function_eV": [4.33, 4.33], "mean_tensile_surface_stress_averaged_over_directions_N_per_m": 2.1, "outer_atoms_move_out_from_slab_middle_A": [{"Al": -1.39}, {"Al": -0.01}]}, "ground_state": {"method": "r²SCAN", "program": "dft", "energy_above_hull_meV_per_atom": 17, "magnetic_order": "none"}, "notes_on_the_results": {"notes": ["Relaxing forms new Al–Al bonds of 2.78 Å in place of severed ones.", "It moves Al atoms by up to 1.4 Å, so the values are of a face that has rearranged, and may no longer end as it was cut.", "Another cut of this face gives 1.33 J/m², as the mean of its two sides."]}, "run_times": {"this_property": ["The learned potential PET-OMat, first guess at the structure, which DFT may not use (52 atoms): 11 s on 4 vCPUs (AMD EPYC).", "The learned potential PET-OMat, screening and relaxations of candidate slabs, 4 runs: from 94 s (at most 112 atoms, 1 face) to 6.2 min (at most 112 atoms, 8 faces) on 16 vCPUs (AMD EPYC), summing to 15 min.", "r²SCAN relaxation in a fixed cell, 8 runs (cell with vacuum): from 4.0 min (52 atoms, 25 k-points, 6 steps) to 16 min (104 atoms, 20 k-points, 5 steps) on 16 vCPUs, summing to 82 min.", "r²SCAN single point, 12 runs: from 64 s (52 atoms, 64 k-points, cell with vacuum) to 14 min (104 atoms, 140 k-points) on 16 vCPUs, summing to 52 min.", "Together these used 40 vCPU-hours.", "These runs were for 8 cuts of its faces together."]}}